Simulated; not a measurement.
{"formula": "ScMgZrAg", "space_group": "P4mm", "property": "plasma frequency and Fermi velocity", "method": {"name": "r²SCAN", "program": "The DFT code and BoltzTraP2 26.3.1", "known_error": "In our tests on 28 metals, its plasma frequencies missed the measured ones by 13% in the median and were mostly too high, most of all in the magnets Fe and FeSn, at 1.7 and 2.6 times the measured."}, "notes": ["BoltzTraP2 interpolated the bands from 576 irreducible k-points. The sums over the Fermi surface are at 300 K, without spin–orbit coupling. The plasma frequency is Drude's, unscreened. All electrons are taken to have one mean free path λ, which isn't calculated. Correlations that make electrons heavier are left out."], "values": {"plasma_frequency_eV": 3.79, "rms_fermi_velocity_1e5_m_per_s": 3.8, "resistivity_times_mean_free_path_1e-16_ohm_m2": 14.8, "lowest_plasma_frequency_eV": 3.01, "highest_plasma_frequency_eV": 4.13, "resistivity_times_mean_free_path_along_best_axis_1e-16_ohm_m2": 12.4, "resistivity_times_mean_free_path_along_worst_axis_1e-16_ohm_m2": 24.1}, "structure": {"cell": {"a": 3.164, "c": 8.468}, "sites": [["Sc", "1a", 0, 0, 0], ["Mg", "1a", 0, 0, 0.455], ["Zr", "1b", 0.5, 0.5, 0.7369], ["Ag", "1b", 0.5, 0.5, 0.2377]], "relaxed_in": "r²SCAN", "starting_structure": "a calculated one from the Alexandria database"}, "ground_state": {"method": "r²SCAN", "program": "dft", "energy_above_hull_meV_per_atom": 39, "magnetic_order": "none"}, "notes_on_the_results": {"notes": ["The plasma frequency is 4.13 eV in the ab plane and 3.01 along c, with a root mean square of 3.79. On their own k-mesh, these sums have 0.81 states per eV and atom at the Fermi level.", "The resistivity times λ is 12.4 × 10⁻¹⁶ Ω m² in the ab plane and 24.1 along c, with a harmonic mean of 14.8."]}, "run_times": {"this_property": ["r²SCAN single point with band energies, 5 runs (4 atoms, 486 k-points): from 13 s (bands at 98 k-points) to 19 s (bands at 234 k-points) on 4 vCPUs (AMD EPYC), summing to 82 s.", "BoltzTraP2, band interpolation and Boltzmann transport, 3 runs (4 atoms, 3 bands): from 5 s (98 irreducible k-points) to 7 s (234 irreducible k-points) on 4 vCPUs, summing to 18 s.", "Together these used 6.7 vCPU-minutes."]}}